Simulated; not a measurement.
{"formula": "BaPd2As", "space_group": "I4_1/amd", "property": "relaxed structure and formation energy", "method": {"name": "r²SCAN+rVV10", "program": "dft"}, "notes": ["A learned potential took the relaxation's first steps, and DFT finished it. No distortion of lower symmetry was looked for, except any that an order of spins or orbitals brings, so the crystal may be unstable against one.", "The hull is built from a list of measured and predicted phases of these elements, in the same method. Most of those were relaxed by a learned potential and then loosely by DFT, which in a few left the potential's cell as it was.", "In our tests the cohesive energies of 22 transition metals missed by 0.4 eV per atom on average, and a compound carries its elements' errors in proportion.", "The states at the Fermi level are averaged over about 0.1 eV.", "The formation energy is relative to bcc Ba, fcc Pd (ferromagnetic in r²SCAN+rVV10, unlike the real metal; the moments lower that metal by about 10 meV per Pd atom) and grey As.", "Our list of phases has no other structure of this formula, so none was compared."], "values": {"formation_energy_eV_per_atom": -0.743, "energy_above_hull_meV_per_atom": 134, "cohesive_energy_eV_per_atom": 4.29, "band_gap_eV": 0.0, "states_at_fermi_level_per_eV_per_atom": 0.29, "unenhanced_sommerfeld_coefficient_mJ_per_K2_per_mol_of_atoms": 0.68, "density_g_per_cm3": 6.54, "volume_Å3_per_atom": 26.96, "magnetic_order": "none", "dimensions_of_bonding": 3, "is_polar": false, "nearest_neighbours_Å": {"Pd–As": 2.41, "Ba–Pd": 3.52}, "neighbours": {"Ba": "8 Pd at 3.52 Å and 4 As at 3.63 Å", "Pd": "2 As at 2.41 Å, 2 Pd at 2.57 Å and 4 Ba at 3.52 Å", "As": "4 Pd at 2.41 Å and 4 Ba at 3.63 Å"}, "lowest_mixture_of_other_formulas": [{"formula": "BaPd3As", "space_group": "I4_1md", "share_of_atoms": 0.625, "formation_energy_eV_per_atom": -0.761, "structure_is_by_analogy": true}, {"formula": "BaPdAs", "space_group": "P-6m2", "share_of_atoms": 0.375, "formation_energy_eV_per_atom": -1.069, "structure_is_from": "the Materials Project"}], "energy_above_that_mixture_meV_per_atom": 134}, "structure": {"origin_choice": 2, "cell": {"a": 5.139, "c": 16.337}, "sites": [["Ba", "4a", 0, 0.75, 0.125], ["Pd", "8d", 0, 0, 0.5], ["As", "4b", 0, 0.25, 0.375]], "relaxed_in": "r²SCAN+rVV10", "before_relaxation": {"source": "a calculated one from the Alexandria database", "space_group": "I4_1/amd", "origin_choice": 2, "cell": {"a": 5.248, "c": 16.434}, "sites": [["Ba", "4a", 0, 0.75, 0.125], ["Pd", "8d", 0, 0, 0.5], ["As", "4b", 0, 0.25, 0.375]]}}, "notes_on_the_results": {"notes": ["Through its 4 As, Ba shares edges with 4 Ba, and corners with 4 Ba (Ba–As–Ba 180°). That count leaves out Pd.", "No lower state came from starting with parallel spins.", "Its electrons could fill whole bands, but these overlap the next by at least 1.15 eV."], "on_the_method": {"known_error": "On compounds with a large volume per atom in our tests, it missed measured formation enthalpies by 0.06 eV per atom and volumes by 1.7% on average. Its competing phases and elements may have used any of our builds. Put on one zero, their energies agreed within 0.13 meV per atom in nine of ten, but about one magnetic run in fifty ended in another state."}}, "run_times": {"relaxation_and_ground_state": ["The learned potential PET-MAD, first guess at the structure, which DFT may not use (8 atoms): 9 s on 4 vCPUs (AMD EPYC).", "r²SCAN+rVV10 single point, 5 runs (8 atoms): from 11 s (36 k-points, spin-polarised) to 27 s (392 k-points) on 4 vCPUs (Intel Xeon), summing to 93 s.", "r²SCAN+rVV10 relaxation (8 atoms, 200 k-points, 5 steps): 8 s on 16 vCPUs (Intel Xeon).", "r²SCAN+rVV10 single point with band energies (8 atoms, 243 k-points, bands at 111 k-points): 10 s on 16 vCPUs (AMD EPYC).", "Together these used 12 vCPU-minutes."]}}